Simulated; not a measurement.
{"formula": "Ti6ZnSn", "space_group": "Pm-3", "property": "orbital make-up of the electronic states", "method": {"name": "r²SCAN, with Löwdin's projections of the states", "program": "our DFT code", "known_error": "In our tests on 61 crystals, our DFT code and VASP agreed within 0.05 eV on a centre and 1 point on a share nine times in ten, but another choice of orbitals often changes a share by 10 to 60% of itself, and typically moves a centre by 0.1 eV, or by 0.3 for an early metal's d and 0.7 for a metal's p."}, "notes": ["Our DFT code projects the states on free atoms' orbitals, made orthogonal by Löwdin's method, and our own script averages over energy, so counts and shares are approximate.", "A shell's centre is the mean energy of the middle 80% of its filled states, over all its element's atoms, and its marks are the means around their 10% and 90% points. Its count includes its share of the bonds, so a formally empty shell has one too.", "In our tests against measurement (in arXiv:1505.05245 and arXiv:2007.11150), r²SCAN put the d states of Zn and Cd 1.6 to 3.2 eV too high.", "Energies are from the Fermi level, and states are counted down to −17 eV. A shell may have gaps between its marks, so its centre is a mean and needn't be a level. Weight in a distant band can pull a mark far out, and the centre too.", "Densities of states are of both spins, and are converged to about 5%, except beside narrow peaks and in dips. Those at the Fermi level are averaged over about 0.1 eV, so beside a steep edge they take in its tail.", "The rest of the states lies in shells that aren't named, such as most elements' outer s, or in no orbital, as between the atoms. Most metals' empty p shells aren't projected on, so their neighbours' counts and shares take in part of that weight.", "These states are calculated without spin–orbit coupling, which would split Sn 5p."], "caution": "The crystal's structure or ground state is in some doubt; see the notes after the results.", "structure": {"cell": {"a": 5.149}, "sites": [["Ti", "6f", 0.244, 0, 0.5], ["Zn", "1a", 0, 0, 0], ["Sn", "1b", 0.5, 0.5, 0.5]], "relaxed_in": "r²SCAN", "starting_structure": "a calculated one from the Open Quantum Materials Database"}, "values": {"filled_shells": {"Ti 3d": {"electrons_per_atom": 3.0, "centre_eV": -1.28, "lower_mark_eV": -3.3, "upper_mark_eV": -0.3}, "Zn 3d": {"electrons_per_atom": 9.9, "centre_eV": -7.07, "lower_mark_eV": -7.1, "upper_mark_eV": -7.0}, "Sn 5s": {"electrons_per_atom": 1.3, "centre_eV": -8.51, "lower_mark_eV": -9.1, "upper_mark_eV": -5.4}, "Sn 5p": {"electrons_per_atom": 3.3, "centre_eV": -3.27, "lower_mark_eV": -4.6, "upper_mark_eV": -1.3}}, "states_at_the_fermi_level_per_eV_per_atom": 1.06, "mean_states_per_eV_per_atom_in_ranges_from_the_fermi_level": {"−1.5 to 0 eV": 1.22, "−0.3 to 0 eV": 0.73, "0 to 0.3 eV": 1.37, "0 to 1.5 eV": 1.03}, "shares_at_the_fermi_level_percent": {"Ti 3d": 87, "Sn 5p": 3, "the rest": 10}, "states_at_the_fermi_level_per_eV_per_atom_of_its_element": {"Ti 3d": 1.23, "Zn 3d": 0.029, "Sn 5s": 0.02, "Sn 5p": 0.25}}, "ground_state": {"method": "r²SCAN", "program": "our DFT code", "energy_above_hull_meV_per_atom": 35, "magnetic_order": "antiferromagnetic"}, "notes_on_the_results": {"notes": ["Within 1.5 eV of the Fermi level the density of states, per eV and atom and averaged over about 0.1 eV, is highest (1.69) at +0.45 eV. It stays above half of that from −0.08 to +0.83 eV. Within 1.5 eV of the Fermi level it is lowest (0.41) at +1.05 eV.", "The remaining notes are on the crystal's structure and ground state.", "DFT often gives a metal weak moments that the real one lacks, so this one's may not be real.", "In its magnetic order, a distortion strains the crystal by up to 0.3%, which is averaged out in the structure that is given."]}, "run_times": {"this_property": ["Our DFT code, r²SCAN single point with density of states (16 atoms, 175 k-points, 1,053-point k-mesh for the density of states, spin-polarised): 62 s on 16 vCPUs (AMD EPYC)."]}}